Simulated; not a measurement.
{"formula": "Mg5AgAl", "space_group": "C2/c", "property": "optical response and colour of a metal", "method": {"name": "r²SCAN", "program": "dft", "known_error": "In our tests on 21 metals, its reflectance near 633 nm missed the measured one by 4 percentage points in the median, but by 19 to 28 in copper, TiN and AuAl₂, and in an earlier test by 38 in VN."}, "notes": ["The spectrum is that of independent particles, without local fields or spin–orbit coupling. The free electrons' damping isn't calculated, but taken as 0.1 eV. The transitions between bands are smeared by 0.1 eV, and their lifetimes, which would smooth peaks and dips, are left out.", "A reflectance is a flat surface's at normal incidence, and the colour is that of its mirror reflection in daylight. They and ε are means over polarisations. The film is free-standing and has that mean ε, and the sunlight is AM1.5G. The sphere is far smaller than the wavelength, and a value for a range is a mean over photon energy.", "The lowest plasmon is taken as the first energy at which ε₁ rises through zero with an ε₂ under 2, or under 5 if that zero is sharp. The strongest peak of energy loss can lie far higher. Over 8 eV ε₁ often grazes zero, so the plasmon can be many eV wide, and another zero could have counted. Its energy hasn't been tested against measurement."], "values": {"unscreened_plasma_energy_of_free_electrons_eV": 5.02, "least_unscreened_plasma_energy_over_polarisations_eV": 4.81, "polarisation_of_plasmon_and_onset": "none, as they are those of the mean ε", "lowest_plasmon_eV": 10.96, "interband_onset_eV": null, "reflectance_percent": {"450 nm": 85, "550 nm": 84, "633 nm": 84, "650 nm": 84}, "permittivity_at_633_nm": {"ε1": -31, "ε2": 18}, "interband_ε2": {"0.5 eV": 146, "0.75 eV": 106, "1 eV": 84, "1.25 eV": 59, "1.5 eV": 40, "2 eV": 17, "3 eV": 4.9, "5 eV": 0.98}, "plasmonic_quality_−ε1/ε2_at_633_nm": 1.7, "colour_CIELAB": {"L*": 94, "a*": 0, "b*": 0, "C*": 0}, "sunlight_absorbed_by_an_opaque_piece_percent": 17, "daylight_through_a_10_nm_film_percent": 18, "width_of_hyperbolic_range_eV": 0.0, "absorption_of_a_small_sphere_in_water_um2_per_um3": {"400 to 700 nm": 6.8, "700 to 1350 nm": 1.7}, "mean_interband_ε2_from_800_to_2500_nm": 82}, "structure": {"cell": {"a": 10.324, "b": 10.531, "c": 5.516, "beta": 105.29}, "sites": [["Mg", "4e", 0, 0.2752, 0.25], ["Mg", "8f", 0.145, 0.1918, 0.8152], ["Mg", "8f", 0.251, 0.4218, 0.6098], ["Ag", "4a", 0, 0, 0], ["Al", "4e", 0, 0.5589, 0.25]], "relaxed_in": "r²SCAN", "starting_structure": "a calculated one from the Alexandria database"}, "ground_state": {"method": "r²SCAN", "program": "dft", "energy_above_hull_meV_per_atom": 70, "magnetic_order": "none"}, "notes_on_the_results": {"notes": ["The free electrons' plasma energy is 5.02 eV (5.2 at 43° from c, 5.1 along b and 4.8 at 27° from a). With the transitions between bands, the lowest plasmon lies at 10.96 eV, where the mean ε₁ rises through zero and ε₂, with the free electrons' part, is 0.33.", "The mean ε₂ of the transitions between bands is already over 1 at 0.3 eV, the lowest energy that is looked at, so no onset is given. A clear window, in which it stays under 1 just above the plasmon, is looked for only where the plasmon lies under 5 eV.", "The absorption of a small sphere of it in water has no strong, clear peak between 0.5 and 5 eV, but rises to 379 μm² per μm³ by 5 eV. The sphere's plasmon needs ε₁ near −3.5 and a small ε₂."]}, "run_times": {"this_property": ["r²SCAN single point with independent-particle optics (14 atoms, 224 k-points, 112-point k-mesh for the optics, 157 bands, k·p interpolation between the k-points): 46 s on 16 vCPUs (AMD EPYC)."]}}